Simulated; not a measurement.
{"material": "amorphous Ti₅₃Hf₂₇Mg₂₀ oxide", "family": "amorphous high-κ oxides", "design": {"base": "Ti", "second": "Hf", "second_percent": 27, "third": "Mg", "third_percent": 20, "fourth": null, "fourth_percent": 0, "nitrogen": 0}, "nominal_atomic_percent": {"Hf": 9.64, "Mg": 7.14, "O": 64.29, "Ti": 18.93}, "method": "One cell of this glass, which learned potentials quenched from the melt and DFT then relaxed. One cell's values scatter about the glass's. Springs kept the hot anions from pairing. So fast a quench leaves more disorder than a real glass has, and the composition may really crystallise or unmix. VASP then calculated the cells in r²SCAN+rVV10 at one k-point, without spin. A cell counts as relaxed if no force is over 0.15 eV/Å. A learned potential proposes how the ions follow a strain or a field, and directions in which it slides are pinned. That can leave one cell's modulus a fifth too high. The moduli are Voigt's averages, an upper bound. Neighbours are counted within 1.32 times the cation's usual distance to its three nearest anions, and their means are over the cations. The mean bond length averages each kind of bond's median. The formation energy is from the elements' crystals and molecules, whose runs had their own cutoff and k-meshes, with no correction. The electrons' responses are plain r²SCAN's. The spectrum is of independent electrons on a finer mesh, with the empty bands raised by HSE06's shift. Tauc's line is fitted where α is 30,000 to 200,000 per cm, and no gap is given where it ends well below the cells' lowest transitions. The index is at 633 nm, from ε∞ in a finite field, with that spectrum's dispersion.", "check_against_measurements": {"summary": "Against measurements on dense films and bulk glasses of oxides and oxynitrides, this method's mean error, and its root-mean-square error in a change, were: density 1% low and 5% (45 cases); Young's modulus 18% low and 21% (29 cases); index 1% high and 3% (34 cases); dielectric constant κ 3% low and 37% (76 cases); Tauc gap 13% low and 23% (31 cases, and 1 with no value). Over amorphous materials of all sorts, they were 1% high and 2% for 50 bond lengths, and 1% high and 13% for 53 coordination numbers. No formation energy or thermal conductivity was compared.", "properties": {"density": {"bar": "met", "least_change_taken_as_resolved": "12%"}, "Young's modulus": {"bar": "missed, with an error in a change of 21% (23% among films), against a bar of 11% and 64% for predicting no change", "least_change_taken_as_resolved": "26%"}, "refractive index": {"bar": "missed, with an error in a change of 4.1% among films, against a bar of 3.5% and 19% for predicting no change", "least_change_taken_as_resolved": "7%"}, "dielectric constant κ": {"bar": "missed, with an error in a change of 37% (45% among films), against a bar of 15% and 90% for predicting no change", "least_change_taken_as_resolved": "57%"}, "Tauc gap": {"bar": "missed, with an error in a change of 23%, against a bar of 9% and 39% for predicting no change", "least_change_taken_as_resolved": "26%"}, "mean bond length": {"bar": "missed, with an error in a change of 2.7% among films, against a bar of 2% and 22% for predicting no change", "least_change_taken_as_resolved": "4%"}, "mean coordination number": {"bar": "missed, with an error in a change of 13% (15% among films), against a bar of 10% and 69% for predicting no change", "least_change_taken_as_resolved": "17%"}}}, "atoms_in_the_cell": {"Hf": 10, "Mg": 7, "O": 65, "Ti": 19}, "density_g_per_cm3": 5.697, "youngs_modulus_gpa": 138.491, "mean_coordination": 5.917, "mean_bond_length_angstrom": 2.022, "formation_energy_ev_per_atom": -3.405, "static_dielectric_constant": 23.25, "refractive_index": 2.213, "tauc_gap_ev": 4.278, "bulk_modulus_gpa": 130.193, "shear_modulus_gpa": 52.351, "electronic_dielectric_constant": 4.675, "hse06_gap_between_levels_at_gamma_ev": 4.304, "failures": [], "structure_from_the_learned_potential": {"cubic_cell_side_angstrom": 10.443, "positions_angstrom": {"Hf": [[2.717, 8.567, 9.616], [1.549, 1.233, 4.656], [8.254, 9.746, 1.854], [5.907, 4.711, 3.633], [5.522, 8.671, 4.427], [0.108, 9.045, 7.285], [0.691, 6.612, 1.594], [3.379, 6.818, 6.564], [4.082, 10.119, 1.862], [7.057, 3.7, 7.207]], "Mg": [[4.793, 1.923, 8.5], [0.338, 6.117, 8.98], [1.741, 8.535, 4.399], [6.872, 6.486, 6.181], [7.839, 4.696, 0.841], [1.793, 1.231, 9.369], [6.157, 7.258, 1.56]], "O": [[6.933, 8.47, 8.446], [9.117, 9.784, 3.878], [1.866, 3.022, 3.675], [3.839, 4.35, 3.866], [2.249, 10.295, 3.171], [5.89, 0.307, 1.051], [3.411, 8.466, 7.765], [3.514, 1.177, 5.38], [1.16, 9.62, 8.832], [6.364, 3.469, 1.576], [10.321, 4.779, 2.128], [3.576, 8.465, 5.228], [10.177, 9.11, 1.479], [5.96, 2.62, 3.984], [8.873, 10.075, 7.377], [1.412, 7.248, 10.281], [2.42, 5.372, 1.929], [1.467, 2.862, 6.116], [7.29, 0.685, 5.419], [5.303, 9.974, 6.18], [9.475, 7.422, 8.063], [8.531, 2.869, 6.038], [4.955, 5.767, 2.071], [7.636, 5.403, 2.768], [9.01, 3.079, 0.629], [9.687, 7.018, 3.055], [5.291, 6.618, 4.453], [10.006, 4.696, 7.37], [7.426, 5.685, 8.042], [4.652, 8.894, 10.401], [3.37, 0.53, 8.168], [9.15, 3.19, 3.552], [4.072, 1.945, 1.993], [5.602, 2.343, 6.717], [3.224, 2.701, 9.409], [8.161, 0.28, 10.376], [1.329, 4.535, 9.311], [1.346, 6.916, 7.243], [5.234, 0.101, 3.571], [3.691, 6.065, 9.252], [7.964, 2.664, 8.699], [7.18, 8.369, 3.021], [6.601, 6.086, 10.362], [0.066, 1.853, 8.388], [9.297, 6.21, 0.007], [0.23, 1.185, 0.447], [3.044, 4.729, 6.791], [2.476, 10.191, 0.55], [1.6, 9.969, 5.999], [5.389, 4.012, 8.603], [5.233, 6.599, 7.22], [0.163, 1.218, 2.953], [2.0, 7.684, 2.646], [10.162, 1.203, 5.531], [2.544, 6.244, 4.751], [1.599, 3.023, 1.187], [6.582, 4.667, 5.519], [6.224, 0.407, 8.498], [10.405, 8.041, 5.419], [0.444, 5.019, 4.889], [4.517, 8.259, 2.566], [7.465, 8.385, 0.44], [7.258, 8.375, 5.654], [7.801, 1.122, 2.673], [8.672, 6.194, 5.252]], "Ti": [[6.354, 9.674, 9.887], [8.082, 7.034, 9.344], [2.318, 4.356, 5.079], [5.398, 1.328, 5.225], [0.913, 10.43, 1.67], [10.338, 2.837, 1.891], [10.221, 2.818, 6.879], [9.068, 1.74, 9.739], [8.794, 8.085, 4.324], [3.419, 10.058, 6.669], [7.126, 9.836, 7.08], [8.671, 1.474, 4.479], [2.908, 4.34, 8.758], [10.301, 6.106, 6.24], [6.075, 1.892, 2.225], [2.958, 3.472, 2.203], [5.484, 5.768, 8.883], [3.54, 6.487, 3.023], [9.24, 5.08, 3.649]]}}, "structure_relaxed_by_dft": {"cubic_cell_side_angstrom": 10.44, "positions_angstrom": {"Hf": [[2.721, 8.57, 9.602], [1.547, 1.237, 4.65], [8.236, 9.756, 1.858], [5.893, 4.707, 3.651], [5.521, 8.666, 4.437], [0.094, 9.05, 7.278], [0.695, 6.608, 1.595], [3.379, 6.804, 6.571], [4.081, 10.117, 1.871], [7.043, 3.702, 7.21]], "Mg": [[4.784, 1.913, 8.484], [0.342, 6.131, 8.975], [1.73, 8.548, 4.404], [6.896, 6.49, 6.201], [7.833, 4.681, 0.83], [1.79, 1.209, 9.361], [6.183, 7.219, 1.587]], "O": [[6.941, 8.473, 8.451], [9.104, 9.786, 3.87], [1.855, 3.02, 3.653], [3.856, 4.287, 3.897], [2.261, 10.3, 3.171], [5.932, 0.267, 1.094], [3.405, 8.46, 7.749], [3.509, 1.175, 5.378], [1.157, 9.615, 8.821], [6.357, 3.46, 1.55], [10.321, 4.777, 2.123], [3.568, 8.454, 5.222], [10.162, 9.126, 1.476], [5.996, 2.613, 3.985], [8.866, 10.096, 7.388], [1.417, 7.254, 10.283], [2.413, 5.374, 1.967], [1.454, 2.86, 6.098], [7.281, 0.667, 5.425], [5.291, 9.969, 6.184], [9.462, 7.428, 8.064], [8.506, 2.861, 6.034], [4.937, 5.75, 2.077], [7.621, 5.4, 2.756], [9.014, 3.071, 0.636], [9.687, 7.021, 3.049], [5.277, 6.611, 4.447], [10.015, 4.689, 7.362], [7.422, 5.683, 8.049], [4.649, 8.92, 10.385], [3.373, 0.51, 8.18], [9.153, 3.201, 3.559], [4.084, 1.925, 1.995], [5.603, 2.341, 6.716], [3.214, 2.69, 9.386], [8.171, 0.276, 10.368], [1.329, 4.546, 9.321], [1.334, 6.922, 7.233], [5.234, 0.097, 3.587], [3.668, 6.089, 9.184], [7.992, 2.688, 8.691], [7.173, 8.361, 3.026], [6.595, 6.079, 10.364], [0.08, 1.851, 8.382], [9.3, 6.205, 0.012], [0.238, 1.183, 0.433], [3.037, 4.719, 6.777], [2.481, 10.181, 0.551], [1.588, 9.968, 5.99], [5.376, 4.022, 8.6], [5.246, 6.611, 7.21], [0.165, 1.216, 2.943], [1.993, 7.698, 2.652], [10.152, 1.21, 5.518], [2.559, 6.229, 4.745], [1.619, 3.019, 1.197], [6.584, 4.677, 5.526], [6.224, 0.415, 8.501], [10.389, 8.045, 5.423], [0.44, 5.023, 4.874], [4.522, 8.255, 2.563], [7.461, 8.372, 0.447], [7.257, 8.375, 5.656], [7.811, 1.137, 2.67], [8.669, 6.194, 5.241]], "Ti": [[6.354, 9.671, 9.896], [8.081, 7.042, 9.357], [2.311, 4.34, 5.061], [5.385, 1.323, 5.219], [0.917, 10.431, 1.663], [10.346, 2.841, 1.896], [10.198, 2.806, 6.873], [9.08, 1.738, 9.737], [8.783, 8.084, 4.319], [3.406, 10.05, 6.664], [7.119, 9.843, 7.089], [8.649, 1.475, 4.479], [2.901, 4.336, 8.742], [10.3, 6.099, 6.235], [6.082, 1.892, 2.223], [2.984, 3.481, 2.199], [5.481, 5.779, 8.88], [3.541, 6.525, 3.033], [9.234, 5.082, 3.641]]}}, "run_times": ["melt and quench on the learned potential PET-MAD-S 1.6 (with VASP's single points, to correct its pressure), 6 runs (98 to 101 atoms): 5,715 to 6,112 s each on 4 vCPUs (AMD EPYC).", "r²SCAN+rVV10 relaxation in VASP, 6 runs (98 to 101 atoms): 290 to 2,368 s each on 16 vCPUs (AMD EPYC, Intel Xeon).", "r²SCAN response to a field in VASP, 4 runs (98 to 101 atoms): 852 to 1,739 s each on 16 vCPUs (AMD EPYC, Intel Xeon).", "r²SCAN+rVV10 force constants in VASP, 4 runs (98 to 101 atoms): 692 to 1,055 s each on 16 vCPUs (AMD EPYC, Intel Xeon).", "r²SCAN+rVV10 elastic constants in VASP, 6 runs (98 to 101 atoms): 1,073 to 1,873 s each on 16 vCPUs (AMD EPYC, Intel Xeon).", "HSE06 levels in VASP, 4 runs (98 to 101 atoms): 254 to 277 s each on 16 vCPUs (AMD EPYC).", "r²SCAN optical spectrum in VASP, 4 runs (98 to 101 atoms): 528 to 1,312 s each on 16 vCPUs (AMD EPYC, Intel Xeon)."]}